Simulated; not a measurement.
{"formula": "Cu9Al2Ge", "space_group": "P4/mmm", "property": "optical response and colour of a metal", "method": {"name": "r²SCAN", "program": "dft", "known_error": "In our tests on 21 metals, its reflectance near 633 nm missed the measured one by 4 percentage points in the median, but by 19 to 28 in copper, TiN and AuAl₂, and in an earlier test by 38 in VN."}, "notes": ["The spectrum is that of independent particles, without local fields or spin–orbit coupling. The free electrons' damping isn't calculated, but taken as 0.1 eV. The transitions between bands are smeared by 0.1 eV, and their lifetimes, which would smooth peaks and dips, are left out.", "A reflectance is a flat surface's at normal incidence, and the colour is that of its mirror reflection in daylight. They and ε are means over polarisations. The film is free-standing and has that mean ε, and the sunlight is AM1.5G. The sphere is far smaller than the wavelength, and a value for a range is a mean over photon energy.", "r²SCAN puts the filled d bands of Cu too high, so any transitions from them begin too low, in a true metal by some tenths of an eV.", "The lowest plasmon is taken as the first energy at which ε₁ rises through zero with an ε₂ under 2, or under 5 if that zero is sharp. The strongest peak of energy loss can lie far higher. Over 8 eV ε₁ often grazes zero, so the plasmon can be many eV wide, and another zero could have counted. Its energy hasn't been tested against measurement."], "values": {"unscreened_plasma_energy_of_free_electrons_eV": 7.64, "least_unscreened_plasma_energy_over_polarisations_eV": 7.34, "polarisation_of_plasmon_and_onset": "none, as they are those of the mean ε", "lowest_plasmon_eV": 16.89, "interband_onset_eV": null, "reflectance_percent": {"450 nm": 49, "550 nm": 59, "633 nm": 78, "650 nm": 79}, "permittivity_at_633_nm": {"ε1": -13, "ε2": 7.4}, "interband_ε2": {"0.5 eV": 72, "0.75 eV": 29, "1 eV": 18, "1.25 eV": 11, "1.5 eV": 9.0, "2 eV": 6.5, "3 eV": 9.5, "5 eV": 6.8}, "plasmonic_quality_−ε1/ε2_at_633_nm": 1.7, "colour_CIELAB": {"L*": 83, "a*": 8, "b*": 12, "C*": 14}, "sunlight_absorbed_by_an_opaque_piece_percent": 24, "daylight_through_a_10_nm_film_percent": 41, "width_of_hyperbolic_range_eV": 0.0, "absorption_of_a_small_sphere_in_water_um2_per_um3": {"400 to 700 nm": 25, "700 to 1350 nm": 2.1}, "mean_interband_ε2_from_800_to_2500_nm": 23}, "structure": {"cell": {"a": 3.652, "c": 10.936}, "sites": [["Cu", "1a", 0, 0, 0], ["Cu", "2e", 0, 0.5, 0.5], ["Cu", "2g", 0, 0, 0.3327], ["Cu", "4i", 0, 0.5, 0.1674], ["Al", "2h", 0.5, 0.5, 0.3342], ["Ge", "1c", 0.5, 0.5, 0]], "relaxed_in": "r²SCAN", "starting_structure": "a calculated one from the Alexandria database"}, "ground_state": {"method": "r²SCAN", "program": "dft", "energy_above_hull_meV_per_atom": 21, "magnetic_order": "none"}, "notes_on_the_results": {"notes": ["The free electrons' plasma energy is 7.64 eV (7.8 across c and 7.3 along c). With the transitions between bands, the lowest plasmon lies at 16.89 eV, where the mean ε₁ rises through zero and ε₂, with the free electrons' part, is 0.88.", "Up to 8 eV, the mean ε₂ of the transitions between bands has a local peak of 11 at 3.7 eV. It is already over 1 at 0.3 eV, the lowest energy that is looked at, so no onset is given. A clear window, in which it stays under 1 just above the plasmon, is looked for only where the plasmon lies under 5 eV.", "At 633 nm, depending on the polarisation, it reflects 77% across c and 80% along c, a contrast of 3 points.", "The absorption of a small sphere of it in water has no strong, clear peak between 0.5 and 5 eV, but rises to 68 μm² per μm³ by 5 eV. The sphere's plasmon needs ε₁ near −3.5 and a small ε₂."]}, "run_times": {"this_property": ["r²SCAN single point with independent-particle optics (12 atoms, 392 k-points, 146 bands, k·p interpolation between the k-points): 64 s on 4 vCPUs (AMD EPYC)."]}}